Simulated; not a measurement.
{"series": "Exchange of hydroxide, oxide or water for L, with a charge of 0, to give V(V) with 1 × L, at a net charge of −1", "what_changes": "the ligand L", "about": "These values are gathered from the members' own records, and the series may have further members that aren't given here. A pair of members is compared in the methods that have both. The methods disagree on it if two put it in opposite orders, each by more than any stated margin, and it's otherwise too close to tell if one is within that margin. Signs are counted likewise. A percentage is null where the mean size is within the margin. Agreement between methods doesn't show that they're right.", "quantities": [{"quantity": "log₁₀ K of exchange, with 12 outer waters", "methods_and_checks": ["Single points in def2-TZVPD and SMD water, with any CCSD(T) in a local approximation (DLPNO) and near its basis limit, on B3LYP-D4's structures and vibrations of the lowest forms that a learned potential proposed, at 25 °C. Any CCSD(T) has ωB97M-V's outer waters. All methods share their arrangements, which scatter by about 6 kJ/mol a solute, so small differences between members may be chance. We found too few measured constants of this sort to check it. As a rough guide, this is the check of our binding constants. Against 553 binding constants that were measured, or follow from measured constants, ωB97M-V's values with 12 outer waters were 2.5 powers of ten off on average (50% of their mean size), with a mean error of +1.8.", {"for": ["L-tartrate, as C₄H₆O₆", "acetate, as C₂H₄O₂", "fluoride, as HF", "glycinate, as C₂H₅NO₂", "malonate, as C₃H₄O₄", "oxalate, as C₂H₂O₄", "peroxide, as H₂O₂", "phosphate, as H₃PO₄", "silicate, as H₄SiO₄"], "about": "The local approximation can err more for a metal's oxo ions than for other species. On seven such reactions it was within 0.04 eV of canonical CCSD(T) for four, and off by 1.0, 2.2 and 2.3 powers of ten for the rest, the last being for HMnO₄'s pKa with no outer waters, which it puts at −2.0 against the canonical −4.3 (about 50% off)."}], "members": [{"member": "L-tartrate, as C₄H₆O₆", "note": "[VO₂(OH)₂]⁻ + C₄H₆O₆ ⇌ [VO₂(C₄H₄O₆)(H₂O)]⁻ + H₂O. Its record lists a doubt.", "ωB97M-V": 4.5, "PBE0-D3(BJ)": 3.3, "r²SCAN-D4": 3.7}, {"member": "acetate, as C₂H₄O₂", "note": "[VO₂(OH)₂]⁻ + C₂H₄O₂ ⇌ [VO₂(C₂H₃O₂)(OH)]⁻ + H₂O. Its record lists a doubt.", "ωB97M-V": -0.5, "PBE0-D3(BJ)": -1.6, "r²SCAN-D4": -2.6}, {"member": "catecholate, as C₆H₆O₂", "note": "[VO₂(OH)₂]⁻ + C₆H₆O₂ ⇌ [VO(C₆H₄O₂)(OH)₂]⁻ + H₂O. Its record lists a doubt.", "ωB97M-V": 0.1, "PBE0-D3(BJ)": -1.3, "r²SCAN-D4": 1.0}, {"member": "citrate, as C₆H₈O₇", "note": "[VO₂(OH)₂]⁻ + C₆H₈O₇ ⇌ [VO(C₆H₅O₇)(OH)(H₂O)]⁻ + H₂O.", "ωB97M-V": 1.4, "PBE0-D3(BJ)": 0.4, "r²SCAN-D4": 1.0}, {"member": "fluoride, as HF", "note": "[VO₂(OH)₂]⁻ + HF ⇌ [VO₂F(OH)]⁻ + H₂O. Its record lists a doubt.", "ωB97M-V": 4.2, "PBE0-D3(BJ)": 3.5, "r²SCAN-D4": 2.4, "CCSD(T)": 3.8}, {"member": "glycinate, as C₂H₅NO₂", "note": "[VO₂(OH)₂]⁻ + C₂H₅NO₂ ⇌ [VO₂(C₂H₄NO₂)(OH)]⁻ + H₂O. Its record lists a doubt.", "ωB97M-V": -1.8, "PBE0-D3(BJ)": -3.2, "r²SCAN-D4": -3.7}, {"member": "malonate, as C₃H₄O₄", "note": "[VO₂(OH)₂]⁻ + C₃H₄O₄ ⇌ [VO₂(C₃H₂O₄)(H₂O)]⁻ + H₂O. Its record lists a doubt.", "ωB97M-V": 2.7, "r²SCAN-D4": 1.3}, {"member": "oxalate, as C₂H₂O₄", "note": "[VO₂(OH)₂]⁻ + C₂H₂O₄ ⇌ [VO₂(C₂O₄)(H₂O)]⁻ + H₂O. Its record lists a doubt.", "ωB97M-V": 8.1, "PBE0-D3(BJ)": 6.7, "r²SCAN-D4": 6.3}, {"member": "peroxide, as H₂O₂", "note": "[VO₂(OH)₂]⁻ + H₂O₂ ⇌ [VO(O₂)(OH)₂]⁻ + H₂O. Its record lists a doubt.", "ωB97M-V": 4.1, "PBE0-D3(BJ)": 4.8, "r²SCAN-D4": 5.2, "CCSD(T)": 3.8}, {"member": "phosphate, as H₃PO₄", "note": "[VO₂(OH)₂]⁻ + H₃PO₄ ⇌ [VO₂(H₂PO₄)(OH)]⁻ + H₂O. Its record lists a doubt.", "ωB97M-V": 3.5, "PBE0-D3(BJ)": 2.7, "r²SCAN-D4": 1.3, "CCSD(T)": 4.4}, {"member": "silicate, as H₄SiO₄", "note": "[VO₂(OH)₂]⁻ + H₄SiO₄ ⇌ [VO₂(H₃SiO₄)(OH)]⁻ + H₂O. Its record lists a doubt.", "ωB97M-V": 2.5, "PBE0-D3(BJ)": 2.9, "r²SCAN-D4": 1.5, "CCSD(T)": 2.8}]}, {"quantity": "log₁₀ K of exchange, with no outer waters", "methods_and_checks": ["Single points in def2-TZVPD and SMD water, with any CCSD(T) in a local approximation (DLPNO) and near its basis limit, on B3LYP-D4's structures and vibrations of the lowest forms that a learned potential proposed, at 25 °C. Each species' form was chosen by ωB97M-V, allowing for outer waters, and so needn't be its lowest without them, or in another method. We found too few measured constants of this sort to check it. As a rough guide, this is the check of our binding constants. Against 553 binding constants that were measured, or follow from measured constants, ωB97M-V's values with no outer waters were 9.3 powers of ten off on average (185% of their mean size), with a mean error of +9.3.", {"for": ["L-tartrate, as C₄H₆O₆", "acetate, as C₂H₄O₂", "catecholate, as C₆H₆O₂", "fluoride, as HF", "glycinate, as C₂H₅NO₂", "malonate, as C₃H₄O₄", "oxalate, as C₂H₂O₄", "peroxide, as H₂O₂", "phosphate, as H₃PO₄", "silicate, as H₄SiO₄"], "about": "The local approximation can err more for a metal's oxo ions than for other species. On seven such reactions it was within 0.04 eV of canonical CCSD(T) for four, and off by 1.0, 2.2 and 2.3 powers of ten for the rest, the last being for HMnO₄'s pKa with no outer waters, which it puts at −2.0 against the canonical −4.3 (about 50% off)."}], "members": [{"member": "L-tartrate, as C₄H₆O₆", "note": "[VO₂(OH)₂]⁻ + C₄H₆O₆ ⇌ [VO₂(C₄H₄O₆)(H₂O)]⁻ + H₂O. Its record lists a doubt.", "PBE0-D3(BJ)": 1.6, "r²SCAN-D4": 2.5, "LC-ωPBE-D3(BJ)": 2.6}, {"member": "acetate, as C₂H₄O₂", "note": "[VO₂(OH)₂]⁻ + C₂H₄O₂ ⇌ [VO₂(C₂H₃O₂)(OH)]⁻ + H₂O. Its record lists a doubt.", "ωB97M-V": 0.0, "PBE0-D3(BJ)": -0.1, "r²SCAN-D4": -0.2, "LC-ωPBE-D3(BJ)": 0.2}, {"member": "catecholate, as C₆H₆O₂", "note": "[VO₂(OH)₂]⁻ + C₆H₆O₂ ⇌ [VO(C₆H₄O₂)(OH)₂(H₂O)]⁻. Its record lists a doubt.", "ωB97M-V": -3.6, "PBE0-D3(BJ)": -3.3, "r²SCAN-D4": 0.0, "LC-ωPBE-D3(BJ)": -4.5}, {"member": "citrate, as C₆H₈O₇", "note": "[VO₂(OH)₂]⁻ + C₆H₈O₇ ⇌ [VO(C₆H₅O₇)(OH)(H₂O)]⁻ + H₂O.", "ωB97M-V": 2.7, "PBE0-D3(BJ)": 3.7, "r²SCAN-D4": 5.9, "LC-ωPBE-D3(BJ)": 3.7}, {"member": "fluoride, as HF", "note": "[VO₂(OH)₂]⁻ + HF ⇌ [VO₂F(OH)]⁻ + H₂O. Its record lists a doubt.", "ωB97M-V": 8.0, "PBE0-D3(BJ)": 7.8, "r²SCAN-D4": 8.3, "LC-ωPBE-D3(BJ)": 8.6, "CCSD(T)": 7.6}, {"member": "glycinate, as C₂H₅NO₂", "note": "[VO₂(OH)₂]⁻ + C₂H₅NO₂ ⇌ [VO₂(C₂H₄NO₂)(OH)]⁻ + H₂O. Its record lists a doubt.", "PBE0-D3(BJ)": 0.2, "r²SCAN-D4": 0.1}, {"member": "malonate, as C₃H₄O₄", "note": "[VO₂(OH)₂]⁻ + C₃H₄O₄ ⇌ [VO₂(C₃H₂O₄)(H₂O)]⁻ + H₂O. Its record lists a doubt.", "ωB97M-V": 1.7, "PBE0-D3(BJ)": 1.5}, {"member": "oxalate, as C₂H₂O₄", "note": "[VO₂(OH)₂]⁻ + C₂H₂O₄ ⇌ [VO₂(C₂O₄)(H₂O)]⁻ + H₂O. Its record lists a doubt.", "ωB97M-V": 7.6, "PBE0-D3(BJ)": 6.9, "LC-ωPBE-D3(BJ)": 8.0}, {"member": "peroxide, as H₂O₂", "note": "[VO₂(OH)₂]⁻ + H₂O₂ ⇌ [VO(O₂)(OH)₂]⁻ + H₂O. Its record lists a doubt.", "ωB97M-V": 4.3, "PBE0-D3(BJ)": 4.7, "r²SCAN-D4": 6.9, "LC-ωPBE-D3(BJ)": 4.2}, {"member": "phosphate, as H₃PO₄", "note": "[VO₂(OH)₂]⁻ + H₃PO₄ ⇌ [VO₂(H₂PO₄)(OH)]⁻ + H₂O. Its record lists a doubt.", "ωB97M-V": 4.6, "PBE0-D3(BJ)": 4.7, "r²SCAN-D4": 4.3}, {"member": "silicate, as H₄SiO₄", "note": "[VO₂(OH)₂]⁻ + H₄SiO₄ ⇌ [VO₂(H₃SiO₄)(OH)]⁻ + H₂O. Its record lists a doubt.", "ωB97M-V": 2.1, "r²SCAN-D4": 2.1, "LC-ωPBE-D3(BJ)": 2.3, "CCSD(T)": 2.4}]}, {"quantity": "the product's shortest bond from the centre to that ligand, in Å", "methods_and_checks": ["B3LYP-D4 in C-PCM water, with no outer waters. Each species' form was chosen by ωB97M-V, allowing for outer waters, and so needn't be its lowest without them, or in another method."], "members": [{"member": "L-tartrate, as C₄H₆O₆", "note": "In [VO₂(C₄H₄O₆)(H₂O)]⁻.", "B3LYP-D4": 1.903}, {"member": "acetate, as C₂H₄O₂", "note": "In [VO₂(C₂H₃O₂)(OH)]⁻.", "B3LYP-D4": 1.888}, {"member": "catecholate, as C₆H₆O₂", "note": "In [VO(C₆H₄O₂)(OH)₂(H₂O)]⁻.", "B3LYP-D4": 1.944}, {"member": "citrate, as C₆H₈O₇", "note": "In [VO(C₆H₅O₇)(OH)(H₂O)]⁻.", "B3LYP-D4": 1.799}, {"member": "fluoride, as HF", "note": "In [VO₂F(OH)]⁻.", "B3LYP-D4": 1.808}, {"member": "glycinate, as C₂H₅NO₂", "note": "In [VO₂(C₂H₄NO₂)(OH)]⁻.", "B3LYP-D4": 2.042}, {"member": "malonate, as C₃H₄O₄", "note": "In [VO₂(C₃H₂O₄)(H₂O)]⁻.", "B3LYP-D4": 1.942}, {"member": "oxalate, as C₂H₂O₄", "note": "In [VO₂(C₂O₄)(H₂O)]⁻.", "B3LYP-D4": 1.972}, {"member": "peroxide, as H₂O₂", "note": "In [VO(O₂)(OH)₂]⁻.", "B3LYP-D4": 1.858}, {"member": "phosphate, as H₃PO₄", "note": "In [VO₂(H₂PO₄)(OH)]⁻.", "B3LYP-D4": 1.882}, {"member": "silicate, as H₄SiO₄", "note": "In [VO₂(H₃SiO₄)(OH)]⁻.", "B3LYP-D4": 1.835}]}]}